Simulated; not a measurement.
{"formula": "Sc4Mg3Ni", "space_group": "P4/mmm", "property": "magnetic ground state among collinear orders", "method": {"name": "r²SCAN", "program": "dft", "known_error": "On metals of V to Ni other than oxides and halides in our tests, it told rightly whether a magnet has a net moment or is an antiferromagnet in 82 of 96, made strong magnets' net moments 14% too large on average, and gave moments to 13 of 22 that have no magnetic order. Its competing phases and elements may have used any of our builds. Put on one zero, their energies agreed within 0.13 meV per atom in nine of ten, but about one magnetic run in fifty ended in another state."}, "values": {"magnetic_order": "none", "kind_of_order_is_decided_in_this_method": true, "net_moment_μB_per_formula_unit": 0.0}, "structure": {"cell": {"a": 3.221, "c": 16.542}, "sites": [["Sc", "2g", 0, 0, 0.1359], ["Sc", "2g", 0, 0, 0.4095], ["Mg", "1c", 0.5, 0.5, 0], ["Mg", "2h", 0.5, 0.5, 0.2698], ["Ni", "1d", 0.5, 0.5, 0.5]], "relaxed_in": "r²SCAN", "starting_structure": "a calculated one from the Alexandria database"}, "ground_state": {"method": "r²SCAN", "program": "dft", "energy_above_hull_meV_per_atom": 23}, "notes_on_the_results": {"notes": ["No lower state came from starting with parallel or opposed spins."]}}